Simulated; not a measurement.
{"material": "amorphous SiO₂/largely crystalline HfO₂ with an oxide layer of 50% Ge and 50% Li, at 3.6×10¹⁴ cations/cm²", "family": "thinner and thicker dipole layers between amorphous silica and largely crystalline hafnia", "design": {"dopant": "Li", "codopant": "Ge", "share": 50, "cations": 4}, "added_cations_1e14_per_cm2": {"Ge": 1.81, "Li": 1.81}, "method": "Learned potentials made this structure. NEP89 quenched the two films, and PET-MAD relaxed them, and then, with every mass set to 25 u, melted the middle of the stack at 5000 K, held it at 3200 K for 4.5 ps, cooled it to 1400 K in 9 ps and then to 100 K, and relaxed it. r²SCAN at 500 eV (PAW, Γ point, dipole correction) then relaxed it for up to 12 steps, towards 0.12 eV/Å. Atoms tagged 0 stayed where the potentials put them, and those tagged 2 moved as one body. The undoped stacks' and crystalline oxides' values were calculated beforehand in the DFT code, with the same PAW files. A threshold shift is the vacuum step of a blank, which is the same stack with a layer of HfO₂, less this stack's. The blank's layer has as many cations as this one. What HSE06 adds to the blank is taken from a blank with eight. No cell was tested for whether bonds still join the silica to the hafnia.", "check_against_measurements": "At this dose the method failed its check. With La, Al and Y, mean shifts from the blank were 0.165 V off, where predicting no shift gives 0.166, though the three came out in the measured order. From the stack with no layer, which wasn't the check's zero, they were 0.05 V off. The measured values were interpolated or scaled from other doses, and the other elements and quantities are unchecked at this one. No measured shift was compared for Ge. No measured shift was compared for Li.", "limits": "There is no silicon channel, gate metal or fixed charge, and the layer was put at the interface by hand. The potentials have no explicit long-range electrostatics. PET-MAD's energies favour large dipoles more than r²SCAN's do, so it probably exaggerates differences between layers. The slab's free faces can set its gap. The melt's height is fixed by an assumed volume for each oxide, which the added thickness mostly repeats.", "note": "This is one small glass. Its step scatters from glass to glass by 0.6 to 1.2 V, depending on the layer, so only the mean of many is a prediction. A state's shares are as the DFT code divides it among the atoms, and another division would give other shares.", "zero_of_the_shifts": "The blank only adds HfO₂ to HfO₂, which should shift nothing, yet its vacuum step lies 0.21 ± 0.05 V from that of the stack with no layer, for an unknown cause. So the zero of these shifts is unsure by about that much, and those from the blank were mostly more negative than the measured ones.", "threshold_shift_of_all_cells_V": {"mean": -0.476, "standard_error": 0.076, "cells": 126, "mean_from_the_stack_with_no_layer": -0.257}, "r2SCAN": {"vacuum_step_hafnia_less_silica_eV": -0.774, "slab_gap_eV": 4.476, "highest_filled_state_shares": {"O": 0.95, "Si": 0.0, "Hf": 0.05, "Li": 0.0, "Ge": 0.0}, "lowest_empty_state_shares": {"O": 0.39, "Si": 0.0, "Hf": 0.61, "Li": 0.0, "Ge": 0.0}, "threshold_shift_V": -1.091, "largest_force_left_eV_per_angstrom": 0.111, "dopants": {"Ge": {"effective_coordination_number": 3.98, "oxygen_bond_angstrom": 1.75, "share_of_its_oxygens_on_Si": 0.5, "share_of_its_oxygens_on_Hf": 0.5}, "Li": {"effective_coordination_number": 2.87, "oxygen_bond_angstrom": 1.962, "share_of_its_oxygens_on_Si": 1.0, "share_of_its_oxygens_on_Hf": 0.17}}, "Si_O_Si_bridges": 41, "oxygens_on_one_Si": 15, "O_O_bonds": 0}, "structure_from_the_learned_potentials": {"cell_angstrom": [10.5, 10.5, 28.0], "elements": "O Si O O Si Si O O O O O Si O Si O Si O O Si O O O O Si Si O Si O Si O Si O O O Si Si O O Si O O O Si O Si O Si Si Si O O O Si Si O O O Si O O O O O O O Si O O O O O O O O O Hf Hf O O O O O O O O Hf O O O O O O O Hf O O O O O O Hf Hf O O O O Hf O Hf Hf O O O Hf Hf O O O O Hf O O O Hf O Hf O O O Hf Hf Hf O Hf O Hf O Hf Hf Hf Hf O O Hf O O Li Li O O Ge Ge O", "tags": "100000110010011000101101101111001010101110010001001100001110001000001010212211122222122112221212211112211111122111121221112122222222221111221111111111111", "positions_angstrom": [[8.589, 9.496, 9.898], [5.124, 1.172, 6.489], [5.323, 3.706, 8.827], [8.865, 1.651, 6.192], [7.66, 2.62, 6.711], [10.136, 1.412, 7.162], [6.384, 8.84, 15.925], [4.05, 0.342, 10.552], [8.237, 4.099, 6.459], [4.528, 6.225, 8.833], [1.634, 10.414, 13.28], [8.641, 9.618, 8.319], [7.549, 8.554, 5.468], [4.721, 1.412, 11.546], [3.609, 2.557, 11.783], [0.167, 6.698, 8.853], [8.772, 8.165, 7.617], [3.753, 8.69, 9.294], [3.028, 10.065, 9.636], [9.89, 0.076, 8.041], [9.431, 3.805, 10.575], [5.072, 0.78, 12.941], [0.75, 8.021, 8.057], [1.178, 9.589, 11.97], [2.115, 8.998, 14.071], [2.434, 0.303, 8.353], [8.868, 10.453, 11.3], [10.068, 9.334, 11.853], [2.442, 3.465, 11.156], [3.196, 4.454, 10.145], [5.025, 7.752, 8.878], [9.002, 6.321, 5.649], [6.007, 1.929, 10.611], [10.246, 2.674, 8.191], [8.648, 0.249, 14.332], [6.013, 2.256, 9.024], [7.797, 2.927, 17.677], [3.163, 4.462, 7.43], [10.226, 2.627, 9.87], [1.822, 4.36, 12.34], [5.639, 8.348, 12.97], [3.552, 1.296, 6.109], [1.809, 5.321, 7.128], [3.62, 8.943, 17.66], [9.44, 5.14, 6.677], [1.423, 5.681, 8.681], [2.34, 0.419, 6.743], [0.96, 4.606, 13.668], [8.935, 7.883, 6.009], [7.305, 10.165, 7.595], [1.69, 9.817, 10.51], [10.437, 3.284, 13.772], [4.047, 4.688, 8.822], [1.264, 8.144, 6.508], [5.156, 1.198, 8.127], [0.493, 4.634, 6.407], [6.158, 7.903, 10.034], [7.874, 8.195, 15.883], [9.54, 1.26, 10.531], [9.471, 5.82, 8.155], [0.996, 1.225, 6.338], [10.416, 8.448, 5.604], [10.432, 5.824, 13.42], [2.024, 6.709, 6.261], [6.22, 2.295, 5.999], [6.49, 9.203, 6.546], [7.465, 2.416, 8.315], [5.609, 8.139, 7.402], [10.273, 6.837, 10.386], [2.268, 9.375, 6.221], [1.297, 2.6, 10.386], [5.518, 10.246, 5.812], [4.347, 5.005, 22.482], [0.541, 10.123, 17.089], [6.832, 10.254, 20.715], [8.306, 3.254, 22.102], [9.904, 7.249, 12.258], [8.617, 8.374, 17.371], [7.94, 6.607, 15.583], [1.582, 3.251, 20.716], [4.349, 8.503, 22.479], [6.829, 3.255, 20.719], [9.554, 3.263, 20.514], [4.35, 1.504, 22.479], [0.342, 6.722, 16.92], [5.717, 5.005, 21.009], [4.307, 10.256, 20.522], [10.36, 3.656, 16.604], [5.304, 1.442, 18.782], [1.582, 6.751, 20.718], [1.907, 1.499, 22.529], [9.602, 1.506, 22.468], [5.124, 0.61, 16.169], [0.468, 5.001, 21.001], [0.24, 8.476, 18.917], [7.161, 8.505, 22.53], [1.906, 4.999, 22.531], [7.523, 0.278, 17.601], [5.489, 6.248, 16.674], [5.561, 3.411, 16.586], [1.632, 8.461, 17.205], [0.471, 8.5, 20.999], [4.303, 6.756, 20.524], [5.342, 5.016, 18.911], [5.866, 8.382, 18.884], [7.113, 0.696, 14.573], [6.823, 1.772, 16.321], [1.302, 8.363, 15.25], [5.421, 9.864, 14.311], [0.472, 1.5, 20.998], [7.162, 1.503, 22.529], [1.575, 8.121, 12.663], [3.607, 9.161, 14.514], [9.508, 10.24, 18.248], [4.522, 3.28, 18.327], [1.907, 8.502, 22.53], [8.739, 9.144, 14.731], [6.831, 6.754, 20.72], [1.584, 10.252, 20.713], [1.556, 5.012, 16.977], [8.198, 5.354, 18.147], [2.712, 6.524, 17.676], [9.6, 5.006, 22.475], [9.47, 3.372, 18.472], [9.602, 8.503, 22.47], [8.308, 6.752, 22.103], [4.302, 3.259, 20.524], [9.554, 6.755, 20.514], [7.16, 5.004, 22.532], [3.052, 3.25, 22.108], [8.308, 10.252, 22.1], [5.719, 1.503, 21.008], [9.557, 10.255, 20.514], [3.054, 10.25, 22.106], [1.807, 4.804, 15.008], [7.011, 5.031, 16.564], [10.259, 1.566, 18.824], [4.586, 6.909, 18.249], [3.054, 6.75, 22.108], [5.72, 8.504, 21.007], [5.366, 10.074, 17.883], [0.276, 4.998, 18.846], [2.72, 3.608, 17.764], [9.549, 6.789, 18.372], [7.845, 3.526, 15.162], [7.998, 7.147, 11.975], [9.299, 2.682, 12.213], [8.648, 5.304, 10.011], [7.407, 9.951, 11.897], [9.135, 0.79, 12.884], [6.723, 8.335, 11.648], [9.518, 2.989, 15.226], [9.366, 1.242, 15.466]]}, "structure_after_r2SCAN": {"cell_angstrom": [10.5, 10.5, 28.0], "elements": "O Si O O Si Si O O O O O Si O Si O Si O O Si O O O O Si Si O Si O Si O Si O O O Si Si O O Si O O O Si O Si O Si Si Si O O O Si Si O O O Si O O O O O O O Si O O O O O O O O O Hf Hf O O O O O O O O Hf O O O O O O O Hf O O O O O O Hf Hf O O O O Hf O Hf Hf O O O Hf Hf O O O O Hf O O O Hf O Hf O O O Hf Hf Hf O Hf O Hf O Hf Hf Hf Hf O O Hf O O Li Li O O Ge Ge O", "tags": "100000110010011000101101101111001010101110010001001100001110001000001010212211122222122112221212211112211111122111121221112122222222221111221111111111111", "positions_angstrom": [[8.585, 9.496, 9.892], [5.124, 1.172, 6.489], [5.323, 3.706, 8.827], [8.865, 1.651, 6.192], [7.66, 2.62, 6.711], [10.136, 1.412, 7.162], [6.215, 8.823, 15.874], [4.018, 0.351, 10.538], [8.237, 4.099, 6.459], [4.528, 6.225, 8.833], [1.581, 10.426, 13.27], [8.641, 9.618, 8.319], [7.549, 8.554, 5.468], [4.687, 1.417, 11.53], [3.587, 2.569, 11.762], [0.167, 6.698, 8.853], [8.772, 8.165, 7.617], [3.753, 8.69, 9.294], [3.007, 10.052, 9.637], [9.89, 0.076, 8.041], [9.4, 3.819, 10.555], [4.992, 0.778, 12.93], [0.75, 8.021, 8.057], [1.121, 9.614, 11.957], [2.006, 8.992, 14.063], [2.434, 0.303, 8.353], [8.806, 10.471, 11.288], [10.013, 9.371, 11.851], [2.408, 3.463, 11.146], [3.165, 4.448, 10.129], [5.025, 7.752, 8.878], [9.002, 6.321, 5.649], [5.987, 1.926, 10.61], [10.246, 2.674, 8.191], [8.511, 0.24, 14.32], [6.013, 2.256, 9.024], [7.553, 2.929, 17.638], [3.163, 4.462, 7.43], [10.198, 2.633, 9.87], [1.758, 4.316, 12.347], [5.576, 8.348, 12.933], [3.552, 1.296, 6.109], [1.809, 5.321, 7.128], [3.376, 8.946, 17.602], [9.44, 5.14, 6.677], [1.423, 5.681, 8.681], [2.34, 0.419, 6.743], [0.839, 4.573, 13.638], [8.935, 7.883, 6.009], [7.305, 10.165, 7.595], [1.662, 9.799, 10.501], [10.273, 3.287, 13.74], [4.047, 4.688, 8.822], [1.264, 8.144, 6.508], [5.156, 1.198, 8.127], [0.493, 4.634, 6.407], [6.165, 7.907, 10.009], [7.694, 8.174, 15.832], [9.478, 1.282, 10.527], [9.471, 5.82, 8.155], [0.996, 1.225, 6.338], [10.416, 8.448, 5.604], [10.347, 5.809, 13.338], [2.024, 6.709, 6.261], [6.22, 2.295, 5.999], [6.49, 9.203, 6.546], [7.465, 2.416, 8.315], [5.609, 8.139, 7.402], [10.245, 6.858, 10.375], [2.268, 9.375, 6.221], [1.267, 2.59, 10.381], [5.518, 10.246, 5.812], [4.066, 4.991, 22.44], [0.304, 10.112, 17.066], [6.55, 10.24, 20.672], [8.025, 3.24, 22.059], [9.86, 7.282, 12.241], [8.4, 8.362, 17.327], [7.742, 6.586, 15.532], [1.3, 3.237, 20.673], [4.068, 8.489, 22.436], [6.547, 3.241, 20.676], [9.272, 3.249, 20.472], [4.068, 1.49, 22.437], [0.109, 6.72, 16.861], [5.435, 4.991, 20.966], [4.025, 10.242, 20.479], [10.14, 3.655, 16.575], [5.051, 1.43, 18.726], [1.3, 6.737, 20.675], [1.626, 1.485, 22.487], [9.32, 1.492, 22.425], [4.926, 0.582, 16.107], [0.186, 4.988, 20.958], [-0.006, 8.458, 18.877], [6.88, 8.491, 22.488], [1.625, 4.985, 22.488], [7.302, 0.28, 17.559], [5.27, 6.254, 16.637], [5.332, 3.399, 16.538], [1.397, 8.454, 17.178], [0.19, 8.486, 20.956], [4.021, 6.742, 20.481], [5.095, 5.005, 18.864], [5.605, 8.376, 18.843], [6.977, 0.678, 14.554], [6.606, 1.768, 16.279], [1.119, 8.403, 15.21], [5.288, 9.841, 14.282], [0.19, 1.486, 20.955], [6.88, 1.489, 22.486], [1.495, 8.132, 12.641], [3.506, 9.065, 14.483], [9.271, 10.225, 18.216], [4.285, 3.271, 18.28], [1.626, 8.488, 22.487], [8.582, 9.126, 14.698], [6.549, 6.74, 20.677], [1.302, 10.238, 20.67], [1.327, 5.005, 16.959], [7.963, 5.346, 18.084], [2.468, 6.528, 17.65], [9.318, 4.992, 22.432], [9.226, 3.359, 18.429], [9.32, 8.489, 22.428], [8.026, 6.738, 22.06], [4.02, 3.246, 20.482], [9.273, 6.741, 20.471], [6.878, 4.99, 22.49], [2.771, 3.236, 22.066], [8.026, 10.239, 22.057], [5.437, 1.49, 20.965], [9.276, 10.241, 20.471], [2.772, 10.236, 22.063], [1.636, 4.784, 15.003], [6.777, 5.022, 16.506], [10.014, 1.557, 18.778], [4.347, 6.892, 18.209], [2.772, 6.736, 22.066], [5.438, 8.491, 20.965], [5.123, 10.069, 17.839], [0.031, 4.992, 18.8], [2.488, 3.598, 17.728], [9.318, 6.771, 18.321], [7.662, 3.494, 15.115], [7.959, 7.185, 11.961], [9.165, 2.7, 12.181], [8.63, 5.327, 9.995], [7.316, 9.985, 11.823], [9.015, 0.792, 12.877], [6.676, 8.351, 11.63], [9.338, 2.976, 15.184], [9.233, 1.23, 15.444]]}, "run_times": ["melt and quench of 2 cells with the learned potential PET-MAD, 64 runs (153 atoms): 1,897 to 5,195 s each on 4 vCPUs (AMD EPYC, Intel Xeon).", "r²SCAN relaxation, 127 runs (153 atoms): 91 to 842 s each on 16 vCPUs (AMD EPYC, Intel Xeon).", "HSE06 single point, 4 runs (153 atoms): 380 to 517 s each on 16 vCPUs (AMD EPYC)."]}